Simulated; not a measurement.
{"material": "amorphous SiO₂/largely crystalline HfO₂ with an oxide layer of 75% Ba and 25% B", "family": "dipole layers between amorphous silica and largely crystalline hafnia", "design": {"dopant": "B", "codopant": "Ba", "share": 75}, "added_cations_1e14_per_cm2": {"B": 1.81, "Ba": 5.44}, "method": "Learned potentials made this structure. NEP89 quenched the two films, and PET-MAD relaxed them, and then, with every mass set to 25 u, melted the middle of the stack at 5000 K, held it at 3200 K for 4.5 ps, cooled it to 1400 K in 9 ps and then to 100 K, and relaxed it. r²SCAN at 500 eV (PAW, Γ point, dipole correction) then relaxed it for up to 12 steps, towards 0.12 eV/Å. Atoms tagged 0 stayed where the potentials put them, and those tagged 2 moved as one body. The undoped stacks' and crystalline oxides' values were calculated beforehand in the DFT code, with the same PAW files. A threshold shift is the vacuum step of a blank, which is the same stack with a layer of HfO₂, less this stack's.", "check_against_measurements": "This method missed its check: for six elements, differences between mean shifts were 0.32 V off, where 0.25 was allowed and predicting no change gives 0.44. That supports a large change's direction, and not its size. The other quantities are unchecked. No measured shift was compared for B. No measured shift was compared for Ba.", "limits": "There is no silicon channel, gate metal or fixed charge, and the layer was put at the interface by hand. The potentials have no explicit long-range electrostatics. PET-MAD's energies favour large dipoles more than r²SCAN's do, so it probably exaggerates differences between layers. The slab's free faces can set its gap. The melt's height is fixed by an assumed volume for each oxide, which the added thickness mostly repeats.", "note": "This is one small glass. Its step scatters from glass to glass by 0.6 to 1.2 V, depending on the layer, so only the mean of many is a prediction. A state's shares are as the DFT code divides it among the atoms, and another division would give other shares.", "zero_of_the_shifts": "The blank only adds HfO₂ to HfO₂, which should shift nothing, yet its vacuum step lies 0.26 ± 0.05 V from that of the stack with no layer, for an unknown cause. So the zero of these shifts is unsure by about that much, and those from the blank were mostly more negative than the measured ones.", "threshold_shift_of_all_cells_V": {"mean": -1.201, "standard_error": 0.093, "cells": 127, "mean_from_the_stack_with_no_layer": -0.94}, "r2SCAN": {"vacuum_step_hafnia_less_silica_eV": 0.322, "slab_gap_eV": 3.611, "highest_filled_state_shares": {"O": 0.94, "Si": 0.0, "Hf": 0.03, "Ba": 0.01, "B": 0.01}, "lowest_empty_state_shares": {"O": 0.71, "Si": 0.24, "Hf": 0.0, "Ba": 0.04, "B": 0.0}, "threshold_shift_V": -1.948, "largest_force_left_eV_per_angstrom": 0.079, "dopants": {"B": {"effective_coordination_number": 2.94, "oxygen_bond_angstrom": 1.374, "share_of_its_oxygens_on_Si": 0.33, "share_of_its_oxygens_on_Hf": 0.33}, "Ba": {"effective_coordination_number": 5.89, "oxygen_bond_angstrom": 2.743, "share_of_its_oxygens_on_Si": 0.62, "share_of_its_oxygens_on_Hf": 0.45}}, "Si_O_Si_bridges": 42, "oxygens_on_one_Si": 12, "O_O_bonds": 0}, "structure_from_the_learned_potentials": {"cell_angstrom": [10.5, 10.5, 30.0], "elements": "O Si O O O O O O O O O O O Si Si Si O O Si Si O O O O Si Si O Si Si O Si O Si O O O O Si O Si Si O O O Si O O O O O Si O O O O O O O Si O Si O Si O O Si Si Si Si O O O O Hf O O O Hf O O O Hf O O Hf O O Hf Hf O O Hf O O O O Hf O O O O Hf Hf O Hf O Hf Hf O Hf O O O Hf O O Hf O O Hf O O O Hf Hf O Hf O O O O Hf Hf O O Hf O O O O O Hf O O O O O O Ba Ba Ba B O Ba O O O B Ba O Ba", "tags": "10011000111011110011001000001110011011000111110101101001111000011100110012112122211122112221111112212122222121121222112122112111221221122111222111111111111111111", "positions_angstrom": [[8.812, 10.143, 12.862], [8.002, 7.991, 6.357], [7.133, 3.147, 7.728], [7.913, 6.584, 9.877], [1.442, 6.231, 10.818], [8.863, 3.274, 5.82], [6.727, 7.056, 5.97], [1.797, 2.548, 8.807], [0.59, 4.481, 12.589], [5.517, 6.148, 13.005], [3.644, 7.762, 10.329], [3.029, 1.208, 6.893], [1.496, 8.462, 9.453], [8.547, 1.04, 13.526], [10.003, 3.334, 12.141], [1.601, 8.455, 13.462], [7.755, 9.486, 5.695], [6.931, 1.698, 5.471], [4.918, 5.08, 11.967], [4.298, 8.737, 14.982], [6.109, 5.636, 8.103], [7.339, 0.576, 7.831], [0.086, 2.704, 10.789], [2.779, 5.827, 8.708], [5.842, 5.8, 6.516], [6.678, 1.872, 8.598], [9.803, 2.257, 8.276], [6.895, 0.259, 6.273], [4.628, 8.987, 9.838], [1.11, 9.098, 11.989], [1.785, 5.559, 12.241], [10.271, 7.116, 8.488], [10.006, 3.238, 6.957], [3.76, 3.348, 17.233], [5.7, 3.621, 12.014], [5.298, 10.439, 6.275], [5.441, 5.638, 10.539], [7.121, 2.892, 11.597], [10.113, 4.796, 7.403], [2.876, 5.554, 7.109], [8.895, 7.682, 9.146], [7.041, 2.176, 10.146], [9.736, 2.222, 13.304], [4.563, 7.112, 14.957], [0.529, 9.299, 10.465], [5.258, 1.711, 15.561], [8.03, 8.326, 7.942], [3.136, 9.045, 13.787], [1.516, 6.285, 6.524], [7.2, 1.748, 12.747], [4.036, 2.816, 15.701], [4.183, 9.732, 8.44], [0.398, 3.438, 17.147], [0.881, 2.665, 6.308], [4.234, 6.1, 6.385], [9.474, 8.702, 10.295], [5.608, 9.586, 14.557], [5.014, 9.945, 11.043], [2.316, 7.063, 9.737], [3.01, 3.944, 6.915], [10.464, 6.344, 7.064], [6.355, 4.455, 5.701], [4.367, 0.51, 7.478], [3.296, 4.886, 12.112], [0.515, 0.335, 9.889], [6.309, 6.458, 9.469], [2.219, 2.569, 7.227], [7.271, 3.165, 6.115], [0.42, 1.905, 9.438], [5.934, 8.036, 9.483], [9.401, 7.14, 6.058], [5.075, 1.674, 8.381], [3.932, 7.365, 20.929], [9.197, 10.084, 24.101], [2.172, 9.873, 18.554], [0.366, 9.948, 20.508], [5.697, 8.62, 22.708], [9.068, 6.19, 20.266], [2.197, 0.843, 22.521], [2.198, 3.369, 22.709], [7.448, 0.877, 24.477], [7.305, 8.633, 18.823], [10.249, 5.339, 15.909], [0.447, 6.882, 20.744], [7.446, 7.502, 22.997], [3.945, 6.128, 24.469], [1.772, 6.779, 13.326], [3.728, 3.222, 19.247], [2.198, 10.086, 24.102], [3.948, 8.936, 24.529], [9.195, 0.838, 22.518], [5.684, 0.806, 20.282], [7.521, 10.065, 20.203], [9.389, 1.743, 18.857], [4.509, 4.139, 14.906], [7.428, 7.354, 20.882], [7.726, 3.173, 18.99], [3.947, 0.878, 24.472], [2.197, 8.618, 22.71], [5.653, 10.257, 18.308], [5.698, 6.094, 22.516], [2.342, 6.253, 20.259], [3.947, 2.253, 23.002], [9.197, 3.364, 22.713], [5.697, 4.837, 24.098], [7.444, 3.688, 24.528], [3.946, 7.504, 22.999], [0.455, 3.1, 19.16], [7.446, 8.936, 24.524], [3.846, 8.865, 18.501], [4.049, 10.003, 20.295], [0.448, 3.685, 24.528], [7.089, 4.994, 19.73], [5.698, 10.087, 24.101], [9.199, 8.615, 22.71], [0.444, 6.126, 24.478], [9.3, 0.595, 20.5], [1.905, 4.506, 19.34], [9.2, 6.087, 22.517], [2.14, 0.409, 20.339], [2.191, 6.092, 22.519], [3.948, 3.687, 24.527], [7.548, 2.053, 20.831], [6.633, 0.474, 16.487], [0.447, 7.498, 23.003], [5.627, 7.543, 18.795], [5.667, 6.239, 20.392], [3.734, 9.103, 16.439], [0.448, 8.935, 24.529], [7.446, 6.129, 24.469], [6.892, 6.441, 14.879], [2.197, 4.836, 24.101], [7.446, 2.25, 23.003], [9.516, 4.293, 19.868], [3.861, 1.956, 20.884], [0.448, 2.25, 23.002], [5.697, 3.37, 22.707], [7.799, 9.388, 17.056], [2.771, 2.033, 15.055], [0.475, 2.002, 20.928], [5.7, 0.844, 22.52], [9.197, 4.835, 24.101], [0.445, 0.875, 24.473], [2.132, 1.893, 18.913], [8.635, 4.251, 17.322], [0.685, 8.788, 14.706], [8.825, 7.322, 18.638], [7.223, 2.05, 17.376], [2.389, 5.56, 16.316], [7.163, 3.761, 15.243], [9.101, 7.569, 15.81], [5.674, 6.501, 14.371], [4.175, 4.92, 20.199], [1.254, 0.579, 16.443], [5.643, 2.534, 19.222], [2.78, 7.105, 18.51], [8.447, 3.85, 11.787], [9.905, 4.358, 16.78], [7.015, 8.654, 12.244], [8.115, 1.03, 15.066], [4.306, 1.043, 13.076]]}, "structure_after_r2SCAN": {"cell_angstrom": [10.5, 10.5, 30.0], "elements": "O Si O O O O O O O O O O O Si Si Si O O Si Si O O O O Si Si O Si Si O Si O Si O O O O Si O Si Si O O O Si O O O O O Si O O O O O O O Si O Si O Si O O Si Si Si Si O O O O Hf O O O Hf O O O Hf O O Hf O O Hf Hf O O Hf O O O O Hf O O O O Hf Hf O Hf O Hf Hf O Hf O O O Hf O O Hf O O Hf O O O Hf Hf O Hf O O O O Hf Hf O O Hf O O O O O Hf O O O O O O Ba Ba Ba B O Ba O O O B Ba O Ba", "tags": "10011000111011110011001000001110011011000111110101101001111000011100110012112122211122112221111112212122222121121222112122112111221221122111222111111111111111111", "positions_angstrom": [[8.962, 10.235, 12.7], [8.002, 7.991, 6.357], [7.133, 3.147, 7.728], [7.919, 6.584, 9.872], [1.415, 6.295, 10.777], [8.863, 3.274, 5.82], [6.727, 7.056, 5.97], [1.797, 2.548, 8.807], [0.601, 4.559, 12.527], [5.454, 6.318, 12.893], [3.64, 7.789, 10.322], [3.029, 1.208, 6.893], [1.512, 8.49, 9.363], [8.633, 1.089, 13.421], [10.031, 3.411, 12.102], [1.666, 8.518, 13.374], [7.755, 9.486, 5.695], [6.931, 1.698, 5.471], [4.912, 5.113, 11.986], [4.347, 8.887, 14.854], [6.109, 5.636, 8.103], [7.339, 0.576, 7.831], [0.111, 2.735, 10.767], [2.779, 5.827, 8.708], [5.842, 5.8, 6.516], [6.678, 1.872, 8.598], [9.803, 2.257, 8.276], [6.895, 0.259, 6.273], [4.656, 8.977, 9.821], [1.168, 9.117, 11.896], [1.806, 5.617, 12.187], [10.271, 7.116, 8.488], [10.006, 3.238, 6.957], [3.828, 3.573, 16.895], [5.759, 3.679, 12.014], [5.298, 10.439, 6.275], [5.434, 5.607, 10.516], [7.157, 2.951, 11.562], [10.113, 4.796, 7.403], [2.876, 5.554, 7.109], [8.895, 7.682, 9.146], [7.046, 2.211, 10.123], [9.789, 2.306, 13.261], [4.634, 7.269, 14.908], [0.55, 9.312, 10.403], [5.302, 1.899, 15.247], [8.03, 8.326, 7.942], [3.192, 9.125, 13.646], [1.516, 6.285, 6.524], [7.277, 1.78, 12.662], [4.089, 3.02, 15.369], [4.183, 9.732, 8.44], [0.448, 3.588, 16.806], [0.881, 2.665, 6.308], [4.234, 6.1, 6.385], [9.493, 8.717, 10.259], [5.648, 9.731, 14.389], [5.094, 9.948, 10.987], [2.321, 7.095, 9.708], [3.01, 3.944, 6.915], [10.464, 6.344, 7.064], [6.355, 4.455, 5.701], [4.367, 0.51, 7.478], [3.286, 4.912, 12.013], [0.531, 0.352, 9.848], [6.307, 6.442, 9.48], [2.219, 2.569, 7.227], [7.271, 3.165, 6.115], [0.419, 1.918, 9.433], [5.925, 8.009, 9.431], [9.401, 7.14, 6.058], [5.075, 1.674, 8.381], [3.935, 7.608, 20.578], [9.205, 10.328, 23.79], [2.185, 10.063, 18.327], [0.362, 10.187, 20.222], [5.705, 8.864, 22.397], [9.089, 6.4, 19.993], [2.205, 1.087, 22.21], [2.206, 3.613, 22.399], [7.456, 1.122, 24.166], [7.309, 8.825, 18.6], [10.256, 5.436, 15.508], [0.459, 7.09, 20.433], [7.454, 7.746, 22.687], [3.953, 6.372, 24.158], [1.843, 6.843, 13.26], [3.736, 3.44, 18.921], [2.205, 10.33, 23.792], [3.956, 9.18, 24.218], [9.203, 1.082, 22.208], [5.691, 1.043, 19.999], [7.536, 10.299, 19.938], [9.398, 1.966, 18.544], [4.574, 4.324, 14.54], [7.427, 7.578, 20.567], [7.734, 3.386, 18.692], [3.955, 1.122, 24.162], [2.205, 8.863, 22.4], [5.657, 10.474, 18.09], [5.706, 6.339, 22.205], [2.348, 6.448, 19.955], [3.955, 2.497, 22.691], [9.205, 3.608, 22.402], [5.705, 5.081, 23.787], [7.452, 3.932, 24.217], [3.954, 7.748, 22.689], [0.46, 3.318, 18.841], [7.454, 9.18, 24.214], [3.852, 9.048, 18.342], [4.054, 10.25, 20.069], [0.456, 3.929, 24.217], [7.103, 5.222, 19.397], [5.706, 10.331, 23.79], [9.207, 8.859, 22.399], [0.452, 6.37, 24.167], [9.306, 0.828, 20.202], [1.912, 4.733, 18.964], [9.208, 6.332, 22.206], [2.139, 0.658, 20.062], [2.199, 6.336, 22.208], [3.956, 3.931, 24.217], [7.563, 2.298, 20.52], [6.607, 0.634, 16.273], [0.454, 7.742, 22.692], [5.64, 7.73, 18.499], [5.674, 6.432, 20.092], [3.785, 9.347, 16.271], [0.456, 9.179, 24.218], [7.454, 6.373, 24.158], [6.955, 6.616, 14.657], [2.205, 5.08, 23.79], [7.454, 2.495, 22.692], [9.54, 4.518, 19.569], [3.849, 2.209, 20.57], [0.455, 2.494, 22.691], [5.705, 3.614, 22.396], [7.773, 9.55, 16.825], [2.815, 2.234, 14.752], [0.495, 2.245, 20.608], [5.708, 1.088, 22.21], [9.205, 5.079, 23.791], [0.453, 1.12, 24.162], [2.143, 2.109, 18.585], [8.7, 4.429, 17.023], [0.75, 8.874, 14.605], [8.86, 7.545, 18.37], [7.202, 2.263, 17.088], [2.378, 5.718, 16.1], [7.252, 3.894, 14.987], [9.153, 7.702, 15.711], [5.698, 6.654, 14.25], [4.165, 5.136, 19.893], [1.289, 0.781, 16.222], [5.65, 2.768, 18.936], [2.743, 7.315, 18.215], [8.478, 3.917, 11.727], [9.95, 4.492, 16.427], [7.092, 8.731, 12.258], [8.193, 1.05, 14.943], [4.302, 1.123, 12.871]]}, "run_times": ["melt and quench of 2 cells with the learned potential PET-MAD, 64 runs (161 atoms): 2,412 to 5,776 s each on 4 vCPUs (AMD EPYC, Intel Xeon).", "r²SCAN relaxation, 127 runs (161 atoms): 145 to 1,361 s each on 16 vCPUs (AMD EPYC, Intel Xeon).", "HSE06 single point, 4 runs (161 atoms): 415 to 1,049 s each on 16 vCPUs (AMD EPYC, Intel Xeon)."]}